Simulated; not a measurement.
{"formula": "BaN4", "space_group": "P-1", "property": "relaxed structure and formation energy", "method": {"name": "r²SCAN", "program": "dft", "known_error": "On compounds other than oxides and halides in our tests, it missed measured formation enthalpies by 0.06 eV per atom and volumes by 1.6% on average. Its competing phases and elements may have used any of our builds. Put on one zero, their energies agreed within 0.13 meV per atom in nine of ten, but about one magnetic run in fifty ended in another state."}, "notes": ["A learned potential took the relaxation's first steps, and DFT finished it. No distortion of lower symmetry was looked for, except any that an order of spins or orbitals brings, so the crystal may be unstable against one.", "The hull is built from a list of measured and predicted phases of these elements, in the same method. Most of those were relaxed by a learned potential and then loosely by DFT, which in a few left the potential's cell as it was.", "The states at the Fermi level are averaged over about 0.1 eV.", "A label such as N1 counts that element's sites, in the structure's order.", "The formation energy is relative to bcc Ba and N₂ molecules.", "Our list of phases has no other structure of this formula, so none was compared."], "values": {"formation_energy_eV_per_atom": -0.393, "energy_above_hull_meV_per_atom": 21, "cohesive_energy_eV_per_atom": 4.63, "band_gap_eV": 0.0, "states_at_fermi_level_per_eV_per_atom": 0.45, "unenhanced_sommerfeld_coefficient_mJ_per_K2_per_mol_of_atoms": 1.06, "density_g_per_cm3": 3.88, "volume_Å3_per_atom": 16.54, "magnetic_order": "none", "dimensions_of_bonding": 3, "is_polar": false, "nearest_neighbours_Å": {"N–N": 1.13, "Ba–N": 2.74}, "neighbours": {"Ba": "13 N at 2.74 to 3.19 Å [1 more N at 3.40 Å]", "N1": "1 N at 1.13 Å and 2 Ba at 2.98 and 3.19 Å", "N2": "1 N at 1.17 Å and 4 Ba at 2.75 to 3.05 Å", "N3": "1 N at 1.16 Å and 3 Ba (1 at 2.74, 1 at 2.94 and 1 at 3.09 Å)", "N4": "1 N at 1.17 Å and 4 Ba at 3.00 to 3.12 Å"}, "lowest_mixture_of_other_formulas": [{"formula": "BaN2", "space_group": "C2/c", "share_of_atoms": 0.6, "formation_energy_eV_per_atom": -0.68, "structure_is_from": "the Materials Project"}, {"formula": "N2", "space_group": "Pa-3", "share_of_atoms": 0.4, "formation_energy_eV_per_atom": -0.016, "structure_is_from": "the Materials Project"}], "energy_above_that_mixture_meV_per_atom": 21}, "structure": {"cell": {"a": 4.297, "b": 4.983, "c": 8.232, "alpha": 101.27, "beta": 98.29, "gamma": 102.67}, "sites": [["Ba", "2i", 0.0556, 0.137, 0.2859], ["N", "2i", 0.024, 0.4263, 0.9447], ["N", "2i", 0.2967, 0.7283, 0.47], ["N", "2i", 0.4371, 0.0472, 0.0522], ["N", "2i", 0.4866, 0.7397, 0.3809]], "relaxed_in": "r²SCAN", "before_relaxation": {"source": "a calculated one from the Alexandria database", "space_group": "P-1", "cell": {"a": 4.333, "b": 5.086, "c": 8.414, "alpha": 102.53, "beta": 98.28, "gamma": 101.54}, "sites": [["Ba", "2i", 0.0624, 0.1385, 0.2893], ["N", "2i", 0.0209, 0.4262, 0.943], ["N", "2i", 0.293, 0.7329, 0.4716], ["N", "2i", 0.4377, 0.0454, 0.0534], ["N", "2i", 0.4788, 0.7332, 0.3806]]}}, "notes_on_the_results": {"notes": ["Through its 13 N, Ba shares faces with 7 Ba, edges with 3 Ba, and corners with 2 Ba.", "No lower state came from starting with parallel or opposed spins. The first, coarse run had moments, which died in the relaxation."]}, "run_times": {"relaxation_and_ground_state": ["The learned potential PET-MAD, first guess at the structure, which DFT may not use (10 atoms): 14 s on 4 vCPUs (AMD EPYC).", "r²SCAN single point, 2 runs (10 atoms): 13 s (192 k-points, light settings) and 16 s (64 k-points, spin-polarised) on 4 vCPUs (AMD EPYC).", "r²SCAN single point, 10 runs: from 8 s (10 atoms, 192 k-points, spin-polarised, light settings) to 18 s (20 atoms, 96 k-points, spin-polarised, light settings) on 16 vCPUs (AMD EPYC), summing to 2.0 min.", "r²SCAN relaxation, 2 runs (10 atoms): 23 s (252 k-points, spin-polarised, 9 steps) and 23 s (600 k-points, 7 steps) on 16 vCPUs (AMD EPYC).", "r²SCAN single point with band energies (10 atoms, 280 k-points, bands at 742 k-points): 21 s on 16 vCPUs (AMD EPYC).", "Together these used 54 vCPU-minutes."]}}